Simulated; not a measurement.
{"formula": "B4C", "space_group": "Cm", "property": "the gap in a hybrid whose share of exact exchange follows the crystal's screening", "method": {"name": "a dielectric-dependent hybrid, starting from the crystal as relaxed in r²SCAN", "program": "dft", "run_in": "DD-r²SCANH", "in_general": "DD-r²SCANH is r²SCAN with a share 1/ε∞ of exact exchange at every range. Elements beyond Ni bring spin–orbit coupling, except beside some lanthanides. Zero-point motion, narrowing wide gaps by up to 1 eV, is omitted. Allowing for both, over 39 solids (Riemelmoser et al., 2026, Nat. Commun. 17, 8323) its mean error was 0.1 eV for gaps under 4.5 eV and 0.4 above. HSE06 rivals it only below 2 eV. The DFT code gives the permittivity and the levels, and our own scripts find the band edges among them.", "caveats": ["This hybrid has no fitted number, but its authors chose r²SCAN as its base by agreement with measured band gaps, and this crystal may have been among those compared.", "Real boron carbide has mostly B₁₁C icosahedra and C–B–C chains, and is rhombohedral because the C takes different places in different icosahedra. In this ordered monoclinic model it always takes the same."]}, "notes": ["The DFT code calculated the crystal as relaxed in r²SCAN, with no atom moved, in the dielectric-dependent hybrid DD-r²SCANH, which here is r²SCAN with 14.8% exact exchange at every range."], "values": {"band_gap_by_DD-r²SCANH_in_eV": 4.08, "excess_of_the_least_direct_gap_over_the_band_gap_by_DD-r²SCANH_in_eV": 0.32, "electronic_permittivity_by_r²SCAN": 6.77}, "structure": {"cell": {"a": 8.753, "b": 5.594, "c": 5.045, "beta": 118.8}, "sites": [["B", "2a", 0, 0, 0], ["B", "2a", 0.1852, 0, 0.6568], ["B", "2a", 0.3834, 0, 0.6312], ["B", "2a", 0.6939, 0, 0.8083], ["B", "4b", 0.0249, 0.1625, 0.324], ["B", "4b", 0.1327, 0.2568, 0.1185], ["B", "4b", 0.2509, 0.2543, 0.5141], ["B", "4b", 0.3566, 0.161, 0.304], ["C", "2a", 0.1965, 0, 0.9944], ["C", "2a", 0.5729, 0, 0.9232], ["C", "2a", 0.8177, 0, 0.701]], "relaxed_in": "r²SCAN", "starting_structure": "a calculated one from the Materials Project"}, "notes_on_the_results": {"notes": ["That share is the inverse of the electronic permittivity, which by perturbation theory in r²SCAN is 6.77, the mean of the principal values 6.65, 6.82 and 6.86.", "Band gap in DD-r²SCANH, without spin–orbit coupling: 4.08 eV, indirect, from the zone-boundary point k = (1, 0, 0) to the zone-boundary point k = (0, 0, 0.5). The least direct gap is 4.40 eV, at the zone-boundary point k = (1, 0, 0). Here k is in the reciprocal axes of the conventional cell."]}, "run_times": {"this_calculation": ["r²SCAN DFPT permittivity and Born charges with their ground state (15 atoms, 80 k-points, 96-point k-mesh for the field's response in a reduced basis): 98 s on 16 vCPUs (Intel Xeon).", "r²SCAN-based global hybrid single point with band energies (15 atoms, 60 k-points, bands at 4 k-points): 16 s on 16 vCPUs (Intel Xeon).", "Together these used 30 vCPU-minutes."]}}